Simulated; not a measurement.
{"formula": "K2TaCl6", "space_group": "Fm-3m", "property": "band gap and magnetic moments under pressure", "method": {"name": "r²SCAN+rVV10, from cells of slightly less and more volume with the shape and atoms relaxed, at 0 K", "program": "dft", "known_error": "In our tests of r²SCAN on nine mostly stiff crystals without moments, the gap's dE/d ln V was on average 1.0 eV from the measured one and its dE/dP 7 meV per GPa, though a soft crystal's error per GPa can be many times that, and those tests say nothing of a magnet's slopes."}, "notes": ["The slopes leave out spin–orbit coupling, which can change them.", "The remaining notes are on the crystal's structure and ground state.", "A real form can lie above another if it is made at high pressure or temperature. DFT can also misrank two forms, as r²SCAN puts rutile above anatase, and hcp Co above bcc.", "Without a U, the gap in r²SCAN+rVV10 of a compound with moments on an open d shell can be several times too narrow.", "The magnetic orders were compared without spin–orbit coupling, which is strong on Ta, and can change which is lowest.", "r²SCAN+rVV10 can choose the wrong magnetic order, or give one to a crystal that really has none."], "caution": "Some of these results are doubtful; see the notes after them.", "structure": {"cell": {"a": 9.799}, "sites": [["K", "8c", 0.25, 0.25, 0.25], ["Ta", "4a", 0, 0, 0], ["Cl", "24e", 0.2454, 0, 0]], "relaxed_in": "r²SCAN+rVV10", "starting_structure": "a measured one from the Crystallography Open Database"}, "values": {"gap_slope_with_pressure_meV_per_GPa": -64.2, "gap_slope_with_log_volume_eV": 1.29, "least_direct_gap_slope_with_log_volume_eV": 0.4, "log_moment_slope_with_log_volume": 0.04, "hydrostatic_bulk_modulus_GPa": 20.2}, "ground_state": {"method": "r²SCAN+rVV10", "program": "dft", "energy_above_hull_meV_per_atom": 7, "band_gap_eV": 0.2, "band_gap_with_spin_orbit_eV": 0.13, "magnetic_order": "ferromagnetic"}, "notes_on_the_results": {"notes": ["With 1% less and more volume (steps of 0.01 in ln V), and the shape and atoms relaxed, in the same magnetic order, the pressure changes by +0.21 and −0.20 GPa, which is a bulk modulus of 20.2 GPa.", "The r²SCAN+rVV10 gap changes by −13 meV when squeezed and by +13 meV when stretched, so dE/d ln V is 1.29 eV and dE/dP is −64.2 meV per GPa.", "The least direct gap changes by −4 meV when squeezed and by +4 meV when stretched, so its dE/d ln V is 0.40 eV and its dE/dP is −19.7 meV per GPa.", "The integral of the spin density's size, which is 0.13 μB per atom, changes by −0.04% when squeezed and by +0.04% when stretched, so d ln m/d ln V is 0.04. The net moment doesn't change.", "Its elastic constants didn't settle whether the structure is mechanically stable, and these results are for it with its symmetry kept.", "A slope of under 1 eV in the volume is within the method's error, so even its sign is unsure.", "The remaining notes are on the crystal's structure and ground state.", "Its volume ends 6% smaller than in the measured structure from which it began, which is beyond the usual error.", "Another structure of this formula, one built by analogy with a form of K₂NbCl₆, in space group P4/mnc, lies 6 meV per atom below the crystal.", "A distortion to a lower symmetry strains the crystal by up to 1.4% and shifts atoms by up to 0.01 Å, which is averaged out in the structure that is given."]}, "run_times": {"this_property": ["r²SCAN+rVV10 relaxation in a fixed cell, 5 runs (9 atoms, 243 k-points, spin-polarised): from 10 s to 17 s (both of those: 1 step) on 16 vCPUs (AMD EPYC), summing to 67 s.", "r²SCAN+rVV10 single point with band energies, 3 runs (9 atoms, 243 k-points, bands at 68 k-points, spin-polarised): 13 to 15 s each on 16 vCPUs (AMD EPYC), summing to 41 s.", "Together these used 29 vCPU-minutes."]}}